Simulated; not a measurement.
{"step": "Ir(hfac)(CO)2* + O* → Ir(hfac)(CO)* + CO2*", "covered_by": "O*, 10 in the cell, or 5.5 a nm²", "abbreviations": {"hfac": "hexafluoroacetylacetonate, C5HO2F6"}, "face": "Ir(211)", "about": "Part of a network of reactions for the thermal atomic layer deposition of Ir on itself. The slab was cut from the crystal at rev-vdW-DF2's lattice (a = 3.859 Å), and is 8.5 Å thick, with its lowest 50% of atoms held. It has (111) terraces three atoms wide, between (100) steps. In rev-vdW-DF2's tests of this slab with Cl, CO and an adatom, a finer k-mesh than the energies' moved an energy of adsorption by up to 0.008 eV (0.4%), a wider cell (where the site was the same) by 0.009 eV (0.5%), and more held layers by 0.02 eV (1.2%), where the percentages are of those energies' mean size.", "method": "Plane-wave PAW DFT in our DFT code. rev-vdW-DF2 made the structures and vibrations, from starts that learned potentials proposed, and r²SCAN+rVV10, optB88-vdW and RPBE are single points on those structures. optB88-vdW is close kin to rev-vdW-DF2, so their agreement shows little. RPBE has no dispersion, so it binds large fragments too weakly, to the slab and to each other. A star marks what is adsorbed. Energies are electronic, with no zero-point energy unless they say so. PET-MAD ran with D3 dispersion. The slab is Ir120, with its lowest 60 atoms held, in a cell of 1.82 nm² by 27.5 Å, with a dipole correction. Its k-mesh is 2×2 shifted for structures and 2×2 shifted for energies, which are extrapolated from a Gaussian smearing of 0.2 eV. Each energy had a search for lower electronic states. rev-vdW-DF2's also tested for a magnet, and the other methods have spin only where it found one. In a bond or a structure the slab's atoms are marked (s) and the layer's (l), and z is from the slab's highest atom under the layer alone. Atoms count as bonded within 1.22 times the sum of their covalent radii plus 0.1 Å, and hollows of different stacking aren't told apart. Wavenumbers are with the slab held still, so by the reduced mass the stretch of a bond to one of its atoms is too low, by up to about half where that atom is much the lighter. The layer is held still too, so the stretch of a heavy atom's bond to one of its light atoms can be several times too low. The layer's copies are spectators, and whatever the equation names is added to them. Every structure has that same count, which stay whole on the slab but are arranged anew, and its energy is taken against the layer alone, as its own search arranged it, which needn't be the lowest way. What is added can squeeze the spectators into the rest of a small cell, which can cost more than on a wide face at this coverage. Only a metal atom that is added, bare or in a complex, may bond to spectators, and not if one of its ligands is their like. Any other bond to one counts as another species, and so as another step. Whether such a layer would form, or last at a process's temperature, isn't tested here. Each reactant and product is at its lowest found, in a cell of its own with the whole layer. But Ir(hfac)(CO)2* was sought by landing the free molecule, so a lower form may lie behind a barrier. A path may pass through such a form, and the values still count from the given one.", "the_layer_alone_in_rev-vdW-DF2": {"copies_by_their_bonds": {"O to 2 Ir": 9, "O to 3 Ir": 1}}, "search": "The learned potential PET-MAD began 36 scans and 80 guesses with the bonds half made, tried tops in 64 further arrangements of the spectators, and refined the lowest. DFT tried 2 of its lowest paths, and a lower one may exist. Moves between sites, of the spectators too, are taken to be faster than the step.", "known_errors": ["Against 15 barriers of small molecules on Ru, Rh, Ir and NiAl, derived from measurements (three are those of functionals that match molecular beams, one of them RPBE), the mean absolute error was 0.41 eV (46% of the mean size) in rev-vdW-DF2, 0.50 (55%) in r²SCAN+rVV10, 0.35 (39%) in optB88-vdW and 0.16 (18%) in RPBE. On average rev-vdW-DF2 put the 7 from the gas 0.56 eV (77%) too low, the 5 splittings on the surface 0.29 eV (31%) too low and the 3 recombinations 0.28 eV (22%) too high. In rev-vdW-DF2, 29 differences between them of over 0.2 eV (0.87 on average) were 58% off, and 86% had the right sign. So rev-vdW-DF2 missed our pass mark (0.2 eV and 25%, with differences under 50% off and 85% right in sign). RPBE met it. Trends between faces are barely tested. No measured case had a halogen, a precursor or a large ligand, or was on Mo or a silicide.", "In all 26 whole reactions that were checked against tabulated enthalpies (of metal halides, carbonyls and RuO₄), all four methods put the way from the gaseous precursor to the film too far uphill, by a mean 1.6 to 1.9 eV a molecule (47% to 57% of the mean size). Their spread doesn't show this error, and how it's shared among the steps is unknown.", "That check is of clean faces. Among spectators only two values were checked, water's binding among O on Ru and CO's barrier to burning among O on Rh (with 0.44 of a layer, against the measured 0.5), and the mean absolute error was 0.18 eV (20% of the mean size) in rev-vdW-DF2, 0.33 (37%) in r²SCAN+rVV10, 0.18 (21%) in optB88-vdW and 0.27 (30%) in RPBE. These are too few for a pass.", "A lower arrangement may exist. A fragment that is no step's reactant has seldom had such a start.", "Of 161 random states and tops on covered faces, a search twice as long from another seed found one lower by over 0.1 eV for 29 (18%), by 1.12 eV at most, and only a higher one for 25. It found one for 1 of the 2 that had none.", "In 14 random cases with no spin in the narrower cells, VASP's r²SCAN+rVV10 gave the saddles' heights over their two ends within 0.008 eV of this program's on average (1.0% of their mean size), and 0.04 eV at worst."], "outcome": "On the lowest proposed path DFT couldn't converge this step's saddle, so the barrier is only an estimate, which may be too high or too low. The top is no stationary point: DFT relaxed it with its reacting coordinates held where PET-MAD's path was highest, and with springs on any other bond within the adsorbate that was about to part. Its distances from the slab were held too, as a first relaxation slid away from that point or was otherwise unsound. ", "in_rev-vdW-DF2": {"apart": {"Ir(hfac)(CO)2*": "Ir to 5 Ir; C to 1 Ir (×3); O to 1 Ir", "O*": "O to 2 Ir"}, "at_the_top": {"bonds_to_the_slab_Å": {"Ir1–Ir(s)": [2.61, 2.65, 2.77, 2.82, 2.89], "C2–Ir(s)": [2.01], "C7–Ir(s)": [2.13], "C8–Ir(s)": [2.15]}, "own_bonds_Å": {"Ir1–C2": 2.04, "C2–O3": 1.17, "Ir1–C4": 2.06, "C4–O5": 1.19, "Ir1–O6": 2.04, "O6–C7": 1.36, "C7–C8": 1.53, "C8–C10": 1.48, "C10–O11": 1.22, "C10–C12": 1.56, "C12–F13": 1.35, "C12–F14": 1.35, "C12–F15": 1.33, "C7–C16": 1.55, "C16–F17": 1.35, "C16–F18": 1.35, "C16–F19": 1.35, "Ir1–O20": 2.19, "C4–O20": 1.29}, "bader_charge_e": -0.61, "bader_charges_e": {"Ir1": 0.58, "C2": 0.88, "O3": -1.02, "C4": 1.67, "O5": -1.04, "O6": -0.93, "C7": 0.52, "C8": -0.13, "C10": 1.0, "O11": -1.08, "C12": 1.77, "F13": -0.61, "F14": -0.63, "F15": -0.62, "C16": 1.77, "F17": -0.61, "F18": -0.63, "F19": -0.63, "O20": -0.96}, "work_function_eV": {"the_layer_alone": 6.59, "with_it": 6.77}, "wavenumbers_cm-1": "37i 22 37 48 51 56 60 60 69 84 93 94 113 125 139 149 199 216 217 225 250 283 301 305 312 348 406 414 423 441 461 473 502 520 535 548 568 600 614 692 695 750 781 814 935 983 1020 1028 1070 1096 1103 1123 1141 1149 1214 1320 1656 1853 1895 2989", "to_the_nearest_spectators_Å": ["F18–O(l) 2.66", "F14–O(l) 2.82", "O20–O(l) 2.93"]}}, "notes": ["Some of the clean face's values are from a cell of another width.", "The clean face's top is no saddle.", "Past the top further bonds part, to give Ir(hfac)* + CO2* + CO*, so the path doesn't end at the equation's products."], "doubts": ["Some of these results are doubtful; see the notes after them."], "notes_on_the_results": {"doubts": ["In rev-vdW-DF2 1 of 4 starts of Ir(hfac)(CO)2* on the clean face didn't stay as they were. The lowest of those became Ir(hfac)(CO)* + CO*, 0.40 eV below the given state, which may be short-lived."]}, "run_times": ["a search for a fragment's layers with the learned potential PET-MAD (158 atoms): 4,424 s on 16 vCPUs (AMD EPYC).", "anneals by molecular dynamics, and relaxations with a learned potential, and not DFT (130 atoms): 106 s on one shared H100.", "relaxations with a learned potential, and not DFT (130 atoms): 1 s on one shared H100.", "rev-vdW-DF2 relaxation of a slab in our DFT code, 5 runs (130 atoms): 204 to 568 s each on 16 vCPUs (AMD EPYC, Intel Xeon).", "rev-vdW-DF2 single point on a slab in our DFT code, with a search for lower electronic states, 4 runs (130 to 150 atoms): 92 to 962 s each on 16 vCPUs (AMD EPYC, Intel Xeon).", "a search for a fragment's poses with the learned potential PET-MAD (139 atoms): 3,022 s on 16 vCPUs (AMD EPYC).", "a search for a step's saddles with the learned potential PET-MAD, 2 runs (140 to 150 atoms): 8,409 to 13,478 s each on 16 vCPUs (AMD EPYC, Intel Xeon).", "a search for a fragment's poses among spectators with the learned potential PET-MAD (149 atoms): 1,537 s on 16 vCPUs (AMD EPYC).", "rev-vdW-DF2 search for a saddle and its ends in our DFT code, with the learned potential PET-MAD choosing the steps (150 atoms): 38,995 s on 16 vCPUs (Intel Xeon).", "r²SCAN+rVV10 single point on a slab in our DFT code, with a search for lower electronic states, 2 runs (130 to 150 atoms): 265 to 410 s each on 16 vCPUs (AMD EPYC, Intel Xeon).", "optB88-vdW single point on a slab in our DFT code, with a search for lower electronic states, 2 runs (130 to 150 atoms): 148 to 178 s each on 16 vCPUs (Intel Xeon).", "RPBE single point on a slab in our DFT code, with a search for lower electronic states, 2 runs (130 to 150 atoms): 170 to 198 s each on 16 vCPUs (Intel Xeon).", "rev-vdW-DF2 relaxation of a held top in our DFT code, with the learned potential PET-MAD choosing the steps (150 atoms): 476 s on 16 vCPUs (Intel Xeon).", "rev-vdW-DF2 force constants of an adsorbate by finite differences in our DFT code, 4 runs (150 atoms): 1,827 to 3,995 s each on 16 vCPUs (Intel Xeon)."]}